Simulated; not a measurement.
{"formula": "YAgS2", "space_group": "Pnma", "property": "electronic permittivity and Born charges", "method": {"name": "HSE06 perturbation theory, with the ions held, on the structure from r²SCAN", "program": "dft", "known_error": "In our tests of HSE06 on 19 crystals without moments, the electronic permittivity was typically 2% from the measured one, and at worst 35% too low."}, "notes": ["The indices and the reflectance, at normal incidence, hold well below the gap and above the vibrations, and the polarisability is by Clausius and Mossotti's relation. A single permittivity is a mean over directions, and the single index and the reflectance follow from the mean electronic permittivity. The principal indices are listed lowest first, and the birefringence is their spread.", "Tensors have x along a and y in the plane of a and b, and a Born tensor is that of the atom at its site's listed position, with a row for each direction of the field. An element's sites are numbered in the structure's order.", "The structure's stability wasn't tested in HSE06.", "The remaining notes are on the crystal's structure and ground state.", "r²SCAN puts Cu's and Ag's filled d levels too high, so such a compound's gap is typically 0.6 to 1.1 eV too narrow, and can close."], "structure": {"cell": {"a": 13.459, "b": 4.059, "c": 6.684}, "sites": [["Ag", "4c", 0.0718, 0.25, 0.0792], ["Y", "4c", 0.363, 0.25, 0.0108], ["S", "4c", 0.0369, 0.25, 0.713], ["S", "4c", 0.2205, 0.25, 0.301]], "relaxed_in": "r²SCAN", "starting_structure": "a guess, made by putting other elements into another crystal's structure, and relaxing or resizing it with learned potentials"}, "values": {"electronic_permittivity": 5.89, "refractive_index": 2.43, "principal_refractive_indices": [2.384, 2.404, 2.489], "birefringence": 0.104, "reflectance_below_the_gap": 0.173, "electronic_polarisability_Å3_per_formula_unit": 13.5, "electronic_permittivity_tensor": [[5.68, 0, 0], [0, 5.78, 0], [0, 0, 6.19]], "born_charges_e": [{"site": "Ag", "mean": 0.97, "tensor": [[0.91, 0, -0.06], [0, 0.9, 0], [-0.09, 0, 1.11]]}, {"site": "Y", "mean": 3.98, "tensor": [[3.97, 0, -0.39], [0, 4.26, 0], [-0.21, 0, 3.72]]}, {"site": "S1", "mean": -2.53, "tensor": [[-2.4, 0, 0.26], [0, -2.74, 0], [0.13, 0, -2.44]]}, {"site": "S2", "mean": -2.43, "tensor": [[-2.47, 0, 1.01], [0, -2.42, 0], [0.99, 0, -2.39]]}]}, "ground_state": {"method": "r²SCAN", "program": "dft", "energy_above_hull_meV_per_atom": 0, "magnetic_order": "none"}, "run_times": {"this_property": ["HSE06 single point (16 atoms, 12 k-points): 21 s on 16 vCPUs (Intel Xeon).", "HSE06 DFPT permittivity and Born charges with their ground state (16 atoms, 12 k-points, further k-points of its own for the field's response): 5.0 min on 16 vCPUs (Intel Xeon).", "Together these used 86 vCPU-minutes."]}}